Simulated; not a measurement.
{"formula": "CuBeP", "space_group": "P4/nmm", "property": "band gap", "method": {"name": "HSE06, without phonons or spin–orbit coupling, but for the values that name the coupling", "program": "dft", "known_error": "In our tests on 80 compounds of Cu or Ag, HSE06 missed the measured gap by 0.35 eV on average, and was usually too narrow."}, "structure": {"origin_choice": 2, "cell": {"a": 3.728, "c": 5.385}, "sites": [["Cu", "2a", 0.75, 0.25, 0], ["Be", "2b", 0.75, 0.25, 0.5], ["P", "2c", 0.25, 0.25, 0.2777]], "relaxed_in": "r²SCAN", "starting_structure": "a calculated one from the Alexandria database"}, "values": {"band_gap_eV": 1.27, "gap_type": "indirect", "valence_top_at": "Γ", "conduction_bottom_at": "Z", "least_direct_gap_eV": 1.62, "least_direct_gap_at": "Γ", "band_gap_with_spin_orbit_eV": 1.26}, "ground_state": {"method": "r²SCAN", "program": "dft", "energy_above_hull_meV_per_atom": 15, "band_gap_eV": 0.77, "magnetic_order": "none"}, "notes_on_the_results": {"notes": ["The gap with spin–orbit coupling is HSE06's, less the 0.01 eV that the coupling takes from the gap in r²SCAN on this structure."]}, "run_times": {"this_property": ["HSE06 single point with band energies (6 atoms, 245 k-points, bands at 2 k-points): 14 s on 16 vCPUs (Intel Xeon).", "r²SCAN+SOC single point with band energies (6 atoms, 245 k-points, with a search for the band edges over many further k-points): 5 s on 16 vCPUs (Intel Xeon).", "Together these used 5.1 vCPU-minutes.", "Of these, the runs added for a study of the band edges with spin–orbit coupling (methods run: r²SCAN+SOC) used 80 vCPU-seconds.", "A calculation may also rest on runs that weren't added for it."]}}